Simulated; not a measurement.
{"material": "Pm-3n W(100) on Fm-3m NbN(100)", "family": "joints between two conductors", "design": {"substrate": "NbN", "film": "W Pm-3n", "fit": 1}, "method": "One abrupt interface between two stoichiometric slabs in vacuum, at 0 K, with the film strained to the substrate. Indices are on the axes of each space group's standard setting. Each crystal was relaxed beforehand in r²SCAN+rVV10 in VASP. The learned potential PET-MAD ranked its faces and endings, and with D3 chose the arrangement, and but for magnetic metals and some other magnets set the film's thinning and inner displacements and each slab's far face, which DFT holds as they are. r²SCAN+rVV10 in our DFT code (PAW, 480 eV, dipole correction) relaxed up to 6 Å on each side of the interface, and the same atoms of each slab alone, for up to three pairs of endings. The values are those of the pair with the highest work of separation less the cost of its two cuts, which is the potential's less what the bare slabs gain in DFT.", "check_against_measurements": {"summary": "The works were compared with published values for 30 pairs. The 6 pairs of solid elements, whose values rest on estimated surface energies, were 0.27 J/m² off (root mean square), but the 24 of a metal on a carbide, nitride or boride, mostly measured as liquid drops and then raised by 28% (the median by which the solid metals' calculated surface energies exceed their liquids' measured surface tensions), were 1.3 J/m² too high on average, and their differences hardly beat predicting none (1.15 against 1.26 J/m²). The work functions of 41 faces, nearly all of elements, were 0.31 eV off, and 0.11 eV too low on average. Works between other compounds, and the distance, are unchecked. About a fifth of the library was added after this comparison: most of its magnets, ordered alloys and semimetals, every crystal of over 24 atoms, and those with Pr, Nd or a noble gas.", "properties": {"work of separation": {"bar": "missed, with an error in a change of 1.18 J/m², against a bar of 0.45 and 1.44 for predicting no change", "least_change_taken_as_resolved": "1.45 J/m²"}, "contact potential": {"bar": "missed, with an error in a change of 0.41 eV, against a bar of 0.30 and 0.82 for predicting no change", "least_change_taken_as_resolved": "0.45 eV"}}}, "warnings": ["Nothing tests how far the two crystals would react in time, or whether this interface could be grown. Other faces, endings or oxygen contents can give very different values."], "substrate": {"formula": "NbN", "space_group": "Fm-3m", "lattice_lengths_A": [4.404, 4.404, 4.404], "face": "(100)", "cells_in_the_ending": 1, "outer_planes_before_relaxing": "NbN, NbN at 2.2 Å", "on_the_relaxed_bare_face": "each element's outermost atom lies at a depth of 0.0 Å for N and 0.3 Å for Nb", "bare_work_function_eV": 2.98}, "film": {"formula": "W", "space_group": "Pm-3n", "lattice_lengths_A": [5.037, 5.037, 5.037], "face": "(100)", "cells_in_the_ending": 1, "outer_planes_before_relaxing": "W₃, W at 1.3 Å, W₃ at 2.5 Å", "note": "The lattice lengths are the unstrained crystal's, and the bare levels the strained film's.", "bare_work_function_eV": 5.25}, "fit": "2 cells of W(100) on 5 of NbN(100), with [01-1] along [01-3], in 48.5 Å² and 100 atoms; the film is strained by −2.2% and −2.2% in the plane and +1.4% along its normal", "values": {"work_of_separation_J_per_m2": 3.49, "shortest_distance_across_A": 2.08, "contact_potential_eV": 2.26}, "standard_errors": {}, "definitions": {"work_of_separation_J_per_m2": "The energy to part the interface into two relaxed slabs, with the film still strained.", "shortest_distance_across_A": "The shortest distance between an atom of the substrate and one of the film.", "contact_potential_eV": "The film's work function less the substrate's, on the bare faces that join."}, "search": ["the learned potential PET-MAD, with D3's dispersion, relaxed 32 placings of 2 pairs of endings, and has a work of separation of 3.55 J/m² for this one", "NbN ends, before relaxing and in one cell of its face, in NbN, NbN at 2.2 Å", "W ends, before relaxing and in one cell of its face, in W₃, W at 1.3 Å, W₃ at 2.5 Å"], "other_endings": ["in the same DFT with W ending in W, W₃ at 1.3 Å, W at 2.5 Å, which ranks 0.51 J/m² behind: contact potential +1.32 eV and work of separation 2.96 J/m², with a bare work function of 4.31 eV for W and W–N nearest across (its joined cell's furthest atom, of W, moved 1.03 Å)"], "bonding": "shortest distance across 2.08 Å (W–N, the film's atom first); contacts within 1.17 times their covalent radii and 0.7 Å of both atoms' shortest: W–N 4.1 per nm² at 2.08–2.09 Å, W–Nb 16.5 per nm² at 2.57–3.51 Å", "structure": {"cell_A": [[3.114, 6.229, 0.0], [-6.229, 3.114, 0.0], [0.0, 0.0, 38.4]], "symbols": "Nb N Nb N Nb N Nb N Nb N Nb N Nb N Nb N Nb N Nb N Nb N Nb N Nb N Nb N Nb N Nb N Nb N Nb N Nb N Nb N Nb N Nb N Nb N Nb N Nb N Nb N Nb N Nb N Nb N Nb N W W W W W W W W W W W W W W W W W W W W W W W W W W W W W W W W W W W W W W W W", "substrate_atoms": 60, "positions_from_the_learned_potential_A": [[-1.55, 4.67, 7.03], [-3.11, 3.12, 6.76], [-3.11, 3.12, 8.96], [-1.56, 4.67, 9.14], [-1.56, 4.67, 11.31], [-3.11, 3.11, 11.31], [-3.01, 2.98, 13.6], [-1.44, 4.65, 13.47], [-1.62, 4.65, 15.65], [-3.13, 3.17, 15.85], [-3.33, 3.1, 18.47], [-1.58, 4.62, 17.95], [-1.55, 7.79, 7.03], [-3.11, 6.23, 6.76], [-3.11, 6.23, 8.96], [-1.56, 7.79, 9.14], [-1.56, 7.79, 11.31], [-3.11, 6.23, 11.31], [-3.09, 6.25, 13.62], [-1.49, 7.69, 13.41], [-1.42, 7.79, 15.61], [-3.0, 6.26, 15.87], [-2.95, 6.3, 18.22], [-1.47, 7.78, 17.74], [-4.67, 4.67, 7.03], [-6.22, 3.12, 6.76], [-6.23, 3.12, 8.96], [-4.67, 4.67, 9.14], [-4.67, 4.67, 11.31], [-6.23, 3.11, 11.31], [-5.98, 3.12, 13.5], [-4.45, 4.61, 13.47], [-4.59, 4.77, 15.64], [-6.18, 3.14, 15.69], [0.0, 0.02, 17.93], [-4.62, 4.75, 17.98], [1.56, 4.67, 7.03], [0.01, 3.12, 6.76], [0.0, 3.12, 8.96], [1.56, 4.67, 9.14], [1.56, 4.67, 11.31], [0.0, 3.11, 11.31], [0.28, 3.11, 13.51], [1.71, 4.8, 13.41], [1.61, 4.57, 15.58], [-0.04, 3.1, 15.69], [0.1, 3.23, 17.89], [1.65, 4.66, 17.71], [-1.55, 1.56, 7.03], [0.01, 6.23, 6.76], [0.0, 6.23, 8.96], [-1.56, 1.56, 9.14], [-1.56, 1.56, 11.31], [0.0, 6.23, 11.31], [0.16, 6.34, 13.57], [-1.29, 1.57, 13.49], [-1.65, 1.59, 15.65], [0.03, 6.13, 15.79], [0.12, 6.14, 18.08], [-1.6, 1.58, 17.91], [1.27, 4.94, 31.64], [-1.07, 4.16, 30.66], [0.87, 2.21, 30.43], [-3.01, 6.11, 30.43], [1.26, 4.94, 29.23], [-4.19, 5.72, 27.94], [-0.69, 3.0, 27.97], [0.1, 0.65, 27.97], [1.26, 4.94, 26.67], [-1.07, 4.16, 25.41], [0.87, 2.21, 25.41], [-3.02, 6.11, 25.41], [1.25, 4.95, 24.08], [-4.25, 5.69, 22.94], [-0.69, 2.99, 22.7], [0.07, 0.65, 22.82], [1.16, 4.9, 21.41], [-1.13, 4.3, 20.06], [-5.2, 5.15, 20.13], [-3.04, 6.14, 20.78], [-3.4, 3.38, 31.64], [-2.63, 8.83, 30.66], [-0.69, 6.88, 30.43], [-1.45, 1.44, 30.43], [-3.41, 3.38, 29.23], [0.49, 7.27, 27.94], [-2.24, 7.67, 27.97], [-1.46, 5.32, 27.97], [-3.41, 3.38, 26.67], [-2.63, 8.83, 25.41], [-0.68, 6.88, 25.41], [-1.46, 1.43, 25.41], [-3.4, 3.37, 24.1], [0.52, 7.29, 22.86], [-2.24, 7.68, 22.99], [-1.45, 5.31, 22.95], [-3.34, 3.35, 21.46], [-2.64, 8.72, 20.43], [-0.65, 6.91, 20.56], [-1.44, 1.46, 20.09]], "relaxed_positions_A": [[-1.55, 4.67, 7.03], [-3.11, 3.12, 6.76], [-3.11, 3.12, 8.96], [-1.56, 4.67, 9.14], [-1.56, 4.67, 11.31], [-3.11, 3.11, 11.31], [-3.1, 2.92, 13.54], [-1.53, 4.67, 13.53], [-1.56, 4.66, 15.92], [-3.08, 3.17, 15.74], [-3.52, 3.14, 18.66], [-1.68, 4.56, 18.09], [-1.55, 7.79, 7.03], [-3.11, 6.23, 6.76], [-3.11, 6.23, 8.96], [-1.56, 7.79, 9.14], [-1.56, 7.79, 11.31], [-3.11, 6.23, 11.31], [-3.25, 6.27, 13.53], [-1.74, 7.82, 13.43], [-1.44, 7.81, 15.58], [-3.04, 6.23, 15.76], [-3.08, 6.35, 18.23], [-1.56, 7.84, 17.71], [-4.67, 4.67, 7.03], [-6.22, 3.12, 6.76], [-6.23, 3.12, 8.96], [-4.67, 4.67, 9.14], [-4.67, 4.67, 11.31], [-6.23, 3.11, 11.31], [-6.2, 3.34, 13.41], [-4.49, 4.58, 13.49], [-4.67, 4.71, 15.67], [-6.2, 3.1, 15.61], [-0.11, 0.08, 17.91], [-4.63, 4.73, 17.79], [1.56, 4.67, 7.03], [0.01, 3.12, 6.76], [0.0, 3.12, 8.96], [1.56, 4.67, 9.14], [1.56, 4.67, 11.31], [0.0, 3.11, 11.31], [0.21, 3.14, 13.47], [1.57, 4.89, 13.42], [1.61, 4.57, 15.55], [-0.05, 3.12, 15.65], [0.06, 3.21, 17.85], [1.59, 4.71, 17.72], [-1.55, 1.56, 7.03], [0.01, 6.23, 6.76], [0.0, 6.23, 8.96], [-1.56, 1.56, 9.14], [-1.56, 1.56, 11.31], [0.0, 6.23, 11.31], [-0.04, 6.41, 13.48], [-1.44, 1.65, 13.61], [-1.58, 1.58, 15.9], [0.05, 6.19, 15.74], [-0.01, 6.21, 18.0], [-1.71, 1.68, 18.06], [1.17, 5.06, 31.73], [-1.17, 4.28, 30.75], [0.77, 2.33, 30.52], [-3.11, 6.23, 30.52], [1.16, 5.05, 29.32], [-4.29, 5.83, 28.04], [-0.79, 3.11, 28.06], [-0.0, 0.76, 28.06], [1.16, 5.05, 26.76], [-1.17, 4.27, 25.5], [0.77, 2.33, 25.5], [-3.12, 6.22, 25.51], [1.15, 5.06, 24.18], [-4.33, 5.82, 23.06], [-0.81, 3.1, 22.84], [-0.01, 0.76, 22.96], [1.07, 5.03, 21.51], [-1.2, 4.37, 20.1], [-5.42, 5.44, 20.52], [-3.14, 6.23, 20.8], [-3.5, 3.5, 31.73], [-2.73, 8.95, 30.75], [-0.79, 7.0, 30.52], [-1.55, 1.56, 30.52], [-3.51, 3.5, 29.32], [0.38, 7.39, 28.04], [-2.34, 7.78, 28.06], [-1.56, 5.44, 28.06], [-3.51, 3.49, 26.76], [-2.73, 8.95, 25.5], [-0.78, 7.0, 25.5], [-1.56, 1.55, 25.51], [-3.5, 3.49, 24.17], [0.4, 7.39, 22.95], [-2.35, 7.79, 23.03], [-1.56, 5.43, 23.02], [-3.45, 3.48, 21.52], [-2.73, 8.88, 20.49], [-0.75, 6.99, 20.62], [-1.5, 1.49, 20.14]], "largest_force_eV_per_A": 0.055}, "run_times": ["structure search with the learned potential PET-MAD and D3 (100 atoms): 164 s on 16 vCPUs (Intel Xeon).", "r²SCAN+rVV10 relaxation of a slab in our DFT code, 6 runs (40 to 100 atoms): 51 to 433 s each on 16 vCPUs (AMD EPYC, Intel Xeon).", "r²SCAN+rVV10 single point of a slab in our DFT code, 5 runs (40 to 100 atoms): 32 to 303 s each on 16 vCPUs (AMD EPYC, Intel Xeon)."]}